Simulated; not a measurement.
{"conductor": "Pd2Si (Fe2P type)", "space_group": "P-62m (189)", "shape": "a free-standing (0001) film with both faces ending in Pd and Si that, as cut, lies 1.75 Å above the next layer, of Pd and Si", "atoms_in_the_bare_cut's_repeat": "Pd21Si11", "nominal_thickness_nm_at_r²SCAN's_lattice": 1.25, "series": ["The (0001) films of Pd2Si (Fe2P type) with both faces ending in Pd and Si that, as cut, lies 1.75 Å above the next layer, of Pd and Si", "Conductors' bare films of about 1.15 nm in thickness"], "about": "The ballistic conductance counts the channels that are open along the current, with the atoms at rest. It's the most that this perfect periodic structure could pass, with ideal contacts, and isn't a resistivity: a real line conducts far less once it's longer than a mean free path, and roughness can scatter its surface's states most.", "method": "Plane-wave PAW DFT in VASP, in r²SCAN, PBEsol, RPBE and PBEsol+SOC, at 450 eV, with the datasets Si and Pd, about 15 Å of vacuum and no dipole correction. The structure is r²SCAN's, and in PBEsol and RPBE it's scaled evenly to that method's own bulk volume, without being relaxed again. PBEsol+SOC adds spin–orbit coupling to PBEsol's converged potential, without further self-consistency. The self-consistent run, which gives the work function, has a Gaussian smearing of 0.06 eV, and k-points that span 60 Å or more. In its fixed potential we took the bands and their slopes at 24 k-points in r²SCAN. Our own script then continued each level linearly across its cell of that mesh, found the chemical potential at 300 K, and averaged the number of open channels over the electrons' energies. The bulk's values are calculated likewise, along the same direction. The nominal thickness is that of a layer that holds the conductor's atoms at the bulk's mean volume for an atom. The excess energy is at 0 K, over as much of the bulk crystal as its atoms make, with the rest as diamond Si. That is a lower bound, as the conductor may form a richer compound before it can stand beside that element. 1 fΩ m² is 10⁻¹⁵ Ω m², and one quantum is 77.5 µS.", "structure_found_by": "It's a flat cut through the crystal. It keeps r²SCAN's bulk lattice along its plane, in the shortest repeat. PBEsol relaxed all its atoms, both as cut and from a shaken start with no symmetry. The shaken one ended no lower, to within 9 meV, so r²SCAN then relaxed the other. Longer repeats and other packings weren't searched, so it needn't be the lowest form, and a real film might reconstruct or break up. r²SCAN's relaxation has 0.1 eV of smearing, and k-points that span 40 Å or more. With those it also tried a start with parallel moments and one with mixed signs. No moment of 0.1 μB stayed that lowers the cell by 3 meV, so the final runs start with no spin.", "tests": "Our sums gave free electrons' exact conductance within 1% in one, two and three dimensions, but they can miscount at a node or a small gap, usually upwards, unless the mesh there is very fine. Several metals' bulk conductances are within about 1% of those that a second code, our DFT code, gave by another method, and CoSi's and CuAl2's within 3%. A finer mesh moved most tested bulks' by at most about 1%. In seven films, of Cu, Ru, Mo, NiAl, MoP, CoSi and NbAs, a cutoff of 600 eV, 5 Å more vacuum, denser k-points or a finer mesh for the bands moved r²SCAN's conductance by at most 1.1%, its excess energy by 0.4% and its work function by 0.03 eV (0.7%). ", "lab_check": "The conductance hasn't been checked against measurements. The work functions missed our check, on 24 clean faces of ten elements, in films of 1.5 nm or more, against Derry, Kern and Worth's recommended values (as arXiv:1902.07811 quotes them). On average r²SCAN's were 0.28 eV (5.9%) off, PBEsol's 0.20 eV (4.2%) and RPBE's 0.41 eV (8.7%), mostly too low, where our mark was 5%. Their changes between faces were 38 to 43% off, against a mark of 35%, though about 89% had the right sign.", "results": {"r²SCAN": {"ballistic_conductance_along": {"[11-20]": {"in_quanta_of_2e2_over_h_per_nm_of_width": 4.05, "per_area_of_the_cross_section_per_fOhm_m2": 0.252, "the_bulk's_per_fOhm_m2": 0.357, "over_the_bulk's": 0.704, "quanta_with_the_chemical_potential_shifted_by_eV": {"-0.2": 4.67, "-0.1": 4.22, "+0.1": 4.38, "+0.2": 5.02}}, "[1-100]": {"in_quanta_of_2e2_over_h_per_nm_of_width": 4.04, "per_area_of_the_cross_section_per_fOhm_m2": 0.251, "the_bulk's_per_fOhm_m2": 0.351, "over_the_bulk's": 0.717, "quanta_with_the_chemical_potential_shifted_by_eV": {"-0.2": 4.76, "-0.1": 4.23, "+0.1": 4.39, "+0.2": 5.12}}}, "density_of_states_at_the_chemical_potential_per_eV_and_atom_of_the_conductor": 0.104, "the_bulk's_density_of_states": 0.192, "work_function_eV": 4.46, "excess_energy_eV_per_atom": 0.198, "excess_energy_per_nominal_surface_J_m2": 1.4}, "PBEsol": {"lengths_scaled_by": 0.9935, "ballistic_conductance_along": {"[11-20]": {"in_quanta_of_2e2_over_h_per_nm_of_width": 4.06, "per_area_of_the_cross_section_per_fOhm_m2": 0.254, "the_bulk's_per_fOhm_m2": 0.353, "over_the_bulk's": 0.721, "quanta_with_the_chemical_potential_shifted_by_eV": {"-0.2": 4.77, "-0.1": 4.14, "+0.1": 4.49, "+0.2": 5.08}}, "[1-100]": {"in_quanta_of_2e2_over_h_per_nm_of_width": 4.06, "per_area_of_the_cross_section_per_fOhm_m2": 0.254, "the_bulk's_per_fOhm_m2": 0.345, "over_the_bulk's": 0.736, "quanta_with_the_chemical_potential_shifted_by_eV": {"-0.2": 4.86, "-0.1": 4.17, "+0.1": 4.5, "+0.2": 5.17}}}, "density_of_states_at_the_chemical_potential_per_eV_and_atom_of_the_conductor": 0.108, "the_bulk's_density_of_states": 0.198, "work_function_eV": 4.55, "excess_energy_eV_per_atom": 0.216, "excess_energy_per_nominal_surface_J_m2": 1.54}, "RPBE": {"lengths_scaled_by": 1.0131, "ballistic_conductance_along": {"[11-20]": {"in_quanta_of_2e2_over_h_per_nm_of_width": 4.06, "per_area_of_the_cross_section_per_fOhm_m2": 0.249, "the_bulk's_per_fOhm_m2": 0.359, "over_the_bulk's": 0.694, "quanta_with_the_chemical_potential_shifted_by_eV": {"-0.2": 5.31, "-0.1": 4.31, "+0.1": 4.43, "+0.2": 5.24}}, "[1-100]": {"in_quanta_of_2e2_over_h_per_nm_of_width": 4.06, "per_area_of_the_cross_section_per_fOhm_m2": 0.249, "the_bulk's_per_fOhm_m2": 0.355, "over_the_bulk's": 0.703, "quanta_with_the_chemical_potential_shifted_by_eV": {"-0.2": 5.4, "-0.1": 4.34, "+0.1": 4.49, "+0.2": 5.38}}}, "density_of_states_at_the_chemical_potential_per_eV_and_atom_of_the_conductor": 0.119, "the_bulk's_density_of_states": 0.212, "work_function_eV": 4.29, "excess_energy_eV_per_atom": 0.152, "excess_energy_per_nominal_surface_J_m2": 1.04}, "PBEsol+SOC": {"lengths_scaled_by": 0.9935, "ballistic_conductance_along": {"[11-20]": {"in_quanta_of_2e2_over_h_per_nm_of_width": 4.06, "per_area_of_the_cross_section_per_fOhm_m2": 0.254, "the_bulk's_per_fOhm_m2": 0.35, "over_the_bulk's": 0.727, "quanta_with_the_chemical_potential_shifted_by_eV": {"-0.2": 4.73, "-0.1": 4.18, "+0.1": 4.54, "+0.2": 5.08}}, "[1-100]": {"in_quanta_of_2e2_over_h_per_nm_of_width": 4.08, "per_area_of_the_cross_section_per_fOhm_m2": 0.256, "the_bulk's_per_fOhm_m2": 0.342, "over_the_bulk's": 0.746, "quanta_with_the_chemical_potential_shifted_by_eV": {"-0.2": 4.83, "-0.1": 4.23, "+0.1": 4.59, "+0.2": 5.18}}}, "density_of_states_at_the_chemical_potential_per_eV_and_atom_of_the_conductor": 0.108, "the_bulk's_density_of_states": 0.199}}, "agreement_on_the_conductance_per_area": {"[11-20]": {"range_across_methods_as_percent_of_their_mean": 2, "it_is": "below the bulk's in every method"}, "[1-100]": {"range_across_methods_as_percent_of_their_mean": 2, "it_is": "below the bulk's in every method"}}, "inside_the_film": {"about": "In r²SCAN. The shares of the conductance along [11-20] weigh each state by its projections on the atoms' spheres, which favour d orbitals.", "layers": 7, "spacings_of_the_top_layers_in_the_bulk_and_here_A": [[1.752, 1.581], [1.752, 1.788], [1.752, 1.743]], "percent_of_the_conductance_by_layer_from_the_top": [["Pd3Si2", 15.9], ["Pd3Si", 13.1], ["Pd3Si2", 15.3], ["Pd3Si", 11.5], ["Pd3Si2", 15.3], ["Pd3Si", 13.0], ["Pd3Si2", 15.9]]}, "structure_in_r²SCAN": {"repeat_A": [[6.4791, 0.0, 0.0], [3.2395, 5.6111, 0.0]], "currents'_directions": {"[11-20]": [1.0, 0.0, 0.0], "[1-100]": [0.0, -1.0, 0.0]}, "atoms_A": [["Pd", 11.509, 5.611, 7.518], ["Pd", 8.823, 4.06, 7.518], ["Pd", 8.823, 7.162, 7.518], ["Si", 6.479, 3.741, 7.817], ["Si", 3.24, 1.87, 7.817], ["Pd", 7.198, 5.611, 9.243], ["Pd", 7.739, 2.183, 9.243], ["Pd", 4.5, 3.428, 9.243], ["Si", 9.719, 5.611, 9.146], ["Pd", 11.425, 5.611, 10.979], ["Pd", 8.865, 4.133, 10.979], ["Pd", 8.865, 7.089, 10.979], ["Si", 6.479, 3.741, 11.049], ["Si", 3.24, 1.87, 11.049], ["Pd", 7.171, 5.611, 12.75], ["Pd", 7.753, 2.207, 12.75], ["Pd", 4.514, 3.404, 12.75], ["Si", 9.719, 5.611, 12.75], ["Pd", 11.425, 5.611, 14.521], ["Pd", 8.865, 4.133, 14.521], ["Pd", 8.865, 7.089, 14.521], ["Si", 6.479, 3.741, 14.451], ["Si", 3.24, 1.87, 14.451], ["Pd", 7.198, 5.611, 16.257], ["Pd", 7.739, 2.183, 16.257], ["Pd", 4.5, 3.428, 16.257], ["Si", 9.719, 5.611, 16.354], ["Pd", 11.509, 5.611, 17.982], ["Pd", 8.823, 4.06, 17.982], ["Pd", 8.823, 7.162, 17.982], ["Si", 6.479, 3.741, 17.683], ["Si", 3.24, 1.87, 17.683]]}, "run_times": ["r²SCAN relaxation of a bulk crystal, in VASP, 4 runs (2 to 9 atoms): 14 to 179 s each on 16 vCPUs (AMD EPYC, Intel Xeon).", "r²SCAN bands of a bulk crystal, in VASP (9 atoms): 724 s on 32 vCPUs (AMD EPYC).", "PBEsol relaxation of a bulk crystal, in VASP, 4 runs (2 to 9 atoms): 5 to 246 s each on 16 vCPUs (AMD EPYC, Intel Xeon).", "PBEsol bands of a bulk crystal, in VASP (9 atoms): 239 s on 32 vCPUs (AMD EPYC).", "RPBE relaxation of a bulk crystal, in VASP, 4 runs (2 to 9 atoms): 10 to 162 s each on 16 vCPUs (AMD EPYC, Intel Xeon).", "RPBE bands of a bulk crystal, in VASP (9 atoms): 246 s on 32 vCPUs (AMD EPYC).", "PBEsol bands with spin–orbit coupling of a bulk crystal, in VASP (9 atoms): 772 s on 32 vCPUs (AMD EPYC).", "PBEsol relaxation of a film, in VASP, 2 runs (32 atoms): 574 to 1,340 s each on 32 vCPUs (AMD EPYC).", "r²SCAN relaxation of a film, in VASP (32 atoms): 1,414 s on 32 vCPUs (Intel Xeon).", "r²SCAN single point of a film, in VASP, 2 runs (32 atoms): 1,048 to 2,489 s each on 32 vCPUs (AMD EPYC).", "r²SCAN bands of a film, in VASP (32 atoms): 1,414 s on 32 vCPUs (AMD EPYC).", "r²SCAN single point of a bulk crystal, in VASP, 2 runs (2 to 9 atoms): 27 to 201 s each on 16 vCPUs (AMD EPYC).", "PBEsol bands of a film, in VASP (32 atoms): 607 s on 32 vCPUs (Intel Xeon).", "PBEsol single point of a bulk crystal, in VASP, 2 runs (2 to 9 atoms): 9 to 48 s each on 16 vCPUs (Intel Xeon).", "RPBE bands of a film, in VASP (32 atoms): 705 s on 32 vCPUs (AMD EPYC).", "RPBE single point of a bulk crystal, in VASP, 2 runs (2 to 9 atoms): 9 to 74 s each on 16 vCPUs (AMD EPYC, Intel Xeon).", "PBEsol bands with spin–orbit coupling of a film, in VASP (32 atoms): 2,616 s on 32 vCPUs (AMD EPYC)."]}